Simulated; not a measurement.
{"formula": "LaPd3", "space_group": "Pm-3m", "property": "plasma frequency and Fermi velocity", "method": {"name": "r²SCAN", "program": "The DFT code and BoltzTraP2 26.3.1", "known_error": "In our tests on 28 metals, its plasma frequencies missed the measured ones by 13% in the median and were mostly too high, most of all in the magnets Fe and FeSn, at 1.7 and 2.6 times the measured."}, "notes": ["BoltzTraP2 interpolated the bands from 110 irreducible k-points. The sums over the Fermi surface are at 300 K, without spin–orbit coupling. The plasma frequency is Drude's, unscreened. All electrons are taken to have one mean free path λ, which isn't calculated. Correlations that make electrons heavier are left out."], "caution": "The crystal's structure or ground state is in some doubt; see the notes after the results.", "structure": {"cell": {"a": 4.201}, "sites": [["La", "1a", 0, 0, 0], ["Pd", "3c", 0, 0.5, 0.5]], "relaxed_in": "r²SCAN", "starting_structure": "a measured one from the Crystallography Open Database"}, "values": {"plasma_frequency_eV": 4.64, "rms_fermi_velocity_1e5_m_per_s": 8.16, "resistivity_times_mean_free_path_1e-16_ohm_m2": 18.9}, "ground_state": {"method": "r²SCAN", "program": "dft", "energy_above_hull_meV_per_atom": 0, "magnetic_order": "none"}, "notes_on_the_results": {"notes": ["The remaining notes are on the crystal's structure and ground state.", "Learned potentials relaxed some other structures of this formula and put them higher, and DFT didn't calculate them, so one may still be lower."]}, "run_times": {"this_property": ["r²SCAN single point with band energies, 3 runs (4 atoms, 686 k-points): from 4 s (bands at 56 k-points) to 9 s (bands at 320 k-points) on 4 vCPUs (AMD EPYC), summing to 18 s.", "BoltzTraP2, band interpolation and Boltzmann transport, 2 runs (4 atoms, 2 bands): 6 s (110 irreducible k-points) and 7 s (56 irreducible k-points) on 4 vCPUs (Intel Xeon).", "Together these used 2.1 vCPU-minutes."]}}